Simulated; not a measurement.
{"formula": "MgV2O6", "space_group": "C2/m", "property": "effective masses", "method": {"name": "r²SCAN without spin–orbit coupling or phonons, as the bare bands' conductivity masses, averaged over each edge's carriers at 300 K", "program": "The DFT code and BoltzTraP2 26.3.1", "known_error": "We have no test on bands as narrow as its electrons', whose masses depend strongly on the functional, and whose real carriers often hop as small polarons, while in our tests the holes' masses of nine semiconductors were 13% off HSE06's."}, "notes": ["A carrier's mass is the harmonic mean over directions.", "The distance to the next band is the least at one k-point, among the states within 0.1 eV of the edge.", "Coordinates of k are in the reciprocal axes of the conventional cell.", "The remaining notes are on the crystal's structure and ground state.", "A real form can lie above another if it is made at high pressure or temperature. DFT can also misrank two forms, as r²SCAN puts rutile above anatase, and hcp Co above bcc.", "In our tests on thirteen oxides of pentavalent V, the gap in r²SCAN was from 13% narrower than the measured one to 30% wider, and more often wider."], "caution": "The crystal's structure or ground state is in some doubt; see the notes after the results.", "values": {"electron_mass_mₑ": 3.6, "electron_masses_by_direction_mₑ": {"along b": 1.8, "at 6° from the normal to the bc plane": 4.9, "at 6° from c": 17}, "electron_density_of_states_mass_mₑ": 11, "effective_density_of_conduction_states_at_300_K_per_cm3": 9.3e+20, "conduction_bottom_at": "near k = (0.57, 0.4, −0.59)", "distance_to_the_next_conduction_band_eV": 0.0, "hole_mass_mₑ": 2.1, "hole_masses_by_direction_mₑ": {"at 10° from a": 1.3, "at 10° from the normal to the ab plane": 2.8, "along b": 3.1}, "hole_density_of_states_mass_mₑ": 6.9, "effective_density_of_valence_states_at_300_K_per_cm3": 4.5e+20, "valence_top_at": "near k = (0.47, 0.36, 0.34)", "distance_to_the_next_valence_band_eV": 0.15}, "structure": {"cell": {"a": 9.326, "b": 3.44, "c": 6.784, "beta": 111.57}, "sites": [["Mg", "2a", 0, 0, 0], ["V", "4i", 0.1952, 0, 0.6596], ["O", "4i", 0.0417, 0, 0.7267], ["O", "4i", 0.3085, 0, 0.4364], ["O", "4i", 0.3489, 0, 0.8854]], "relaxed_in": "r²SCAN", "starting_structure": "a measured one from the Crystallography Open Database"}, "ground_state": {"method": "r²SCAN", "program": "dft", "energy_above_hull_meV_per_atom": 13, "magnetic_order": "none"}, "notes_on_the_results": {"notes": ["The remaining notes are on the crystal's structure and ground state.", "The crystal lies 13 meV per atom above another structure of this formula, one built by analogy with a form of NiV₂O₆, in space group C2/c."]}, "run_times": {"this_property": ["r²SCAN single point with band energies, 2 runs (9 atoms, 108 k-points): 8 s (bands at 2 k-points) and 18 s (bands at 144 k-points) on 4 vCPUs.", "r²SCAN single point with band energies, 4 runs (9 atoms, 108 k-points): from 4 s (bands at 266 k-points) to 8 s (bands at 320 k-points) on 16 vCPUs, summing to 25 s.", "BoltzTraP2, band interpolation and Boltzmann transport (9 atoms, 6 bands, 646 irreducible k-points): 14 s on 4 vCPUs (AMD EPYC).", "Together these used 9.3 vCPU-minutes."]}}